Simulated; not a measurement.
{"material": "amorphous Si₈₇Ca₁₃ oxide", "nominal_atomic_percent": {"Ca": 4.53, "O": 65.16, "Si": 30.31}, "how_its_cells_were_made": "The learned potential PET-MAD-S 1.6 cooled 6 melts of about 100 atoms (starting temperature 4000 to 4400 K) at 88 to 98 K/ps, with its pressure corrected to DFT's, to 45% of their starting temperature, and then to 300 K in a few ps. VASP, in r²SCAN+rVV10 without spin, then relaxed each glass's atoms and volume at 0 K. Springs kept the hot anions from pairing. So fast a quench leaves more disorder than a real glass has, and the composition may really crystallise or unmix.", "cell": "Number 1 of 6. One cell's values scatter about the glass's.", "atoms_in_the_cell": {"Ca": 5, "O": 65, "Si": 30}, "structure": {"method": "A learned potential's quench, last relaxed in r²SCAN+rVV10 by our DFT code.", "cubic_cell_side_angstrom": 11.266, "positions_angstrom": {"Ca": [[9.11, 7.78, 6.82], [7.84, 3.57, 6.68], [8.49, 3.69, 2.12], [10.37, 9.37, 10.68], [8.54, 0.01, 8.29]], "O": [[2.24, 1.42, 1.86], [5.65, 10.01, 4.34], [9.16, 1.13, 1.86], [8.84, 2.19, 8.58], [7.57, 8.69, 11.22], [7.69, 4.34, 9.42], [7.3, 10.56, 1.72], [2.19, 6.07, 5.68], [5.9, 9.2, 9.16], [8.5, 8.82, 8.84], [4.56, 4.35, 0.38], [3.39, 3.55, 5.83], [4.04, 2.48, 10.01], [5.18, 9.01, 1.01], [1.93, 7.31, 9.94], [1.27, 5.93, 2.11], [7.92, 0.11, 4.1], [2.08, 3.42, 0.31], [3.31, 9.56, 9.56], [2.82, 4.86, 9.62], [5.08, 0.06, 10.4], [1.14, 10.66, 6.46], [7.8, 8.82, 5.03], [3.99, 8.4, 3.24], [7.26, 8.08, 2.47], [8.71, 4.08, 4.26], [6.13, 4.59, 2.68], [11.05, 5.21, 4.25], [9.17, 6.32, 10.47], [0.07, 1.66, 0.34], [4.62, 11.06, 7.83], [0.32, 3.33, 2.28], [9.37, 0.11, 10.56], [2.22, 1.33, 5.07], [9.68, 9.95, 2.86], [0.77, 9.34, 8.71], [2.09, 4.23, 3.78], [0.71, 10.84, 3.8], [3.04, 10.08, 4.93], [9.96, 9.96, 7.07], [3.97, 11.01, 2.66], [0.33, 8.0, 6.48], [9.0, 2.73, 11.16], [7.0, 5.35, 0.47], [9.1, 6.83, 4.04], [4.81, 6.57, 1.53], [6.57, 6.54, 4.48], [0.99, 5.91, 7.98], [6.86, 10.9, 6.47], [4.28, 5.53, 4.27], [2.65, 7.93, 7.53], [0.61, 8.39, 2.93], [2.57, 7.98, 1.13], [0.29, 5.27, 10.46], [11.15, 7.43, 0.56], [9.93, 5.19, 1.45], [6.68, 2.14, 10.49], [4.11, 2.28, 3.52], [6.83, 6.81, 9.49], [6.17, 4.03, 5.38], [4.86, 1.68, 1.11], [0.28, 10.21, 1.08], [6.47, 1.83, 7.71], [4.78, 1.2, 5.71], [9.26, 5.59, 6.33]], "Si": [[1.11, 7.48, 1.7], [7.68, 5.69, 10.29], [1.75, 11.06, 5.02], [1.5, 5.79, 9.52], [9.51, 5.36, 4.75], [7.2, 8.4, 9.65], [6.78, 9.09, 1.31], [5.65, 0.73, 6.97], [9.77, 1.3, 0.28], [7.67, 7.55, 3.94], [3.63, 2.14, 5.07], [3.79, 1.3, 2.27], [5.84, 5.08, 4.28], [10.44, 5.95, 0.19], [8.56, 11.08, 2.62], [2.99, 4.87, 4.94], [5.58, 5.21, 1.28], [1.17, 2.44, 1.22], [4.15, 9.9, 3.81], [2.22, 8.56, 8.97], [8.04, 2.77, 9.81], [5.19, 1.61, 10.79], [4.09, 7.99, 1.69], [0.22, 9.56, 7.14], [1.55, 6.93, 6.84], [7.07, 10.3, 4.98], [3.37, 3.78, 10.71], [0.06, 9.91, 2.61], [4.72, 10.29, 9.24], [0.73, 4.71, 3.06]]}}, "density": {"method": "The volume that VASP's r²SCAN+rVV10 gave after the learned potential's quench.", "known_error": "It was 4% from the measured density (root mean square) in 45 oxide glasses and dense films.", "g_per_cm3": 2.42}, "thermal_conductivity": {"method": "Calculated by the harmonic theory of Allen and Feldman, in r²SCAN+rVV10 without spin, by our plane-wave PAW DFT code. That relaxed the cell's atoms again at its volume, to 0.003 eV/Å, and found its force constants by perturbation theory, at 500 eV and Γ. They were interpolated to 4×4×4 wavevectors, with the long-ranged forces of the Born charges. A mode's diffusivity sums its couplings to the others by the heat flux, and we gave that sum's delta function a Gaussian's standard deviation of 1.4 meV, which is four spacings of the lower half of the modes. The modes have Bose–Einstein statistics, and the structure is frozen at every temperature. Anharmonicity, the long free paths of sound waves, any electrons' heat and a film's interfaces are left out.", "known_error": "It usually reads low, and it failed its check on films. For about 55 bulk oxide glasses at room temperature, it gave a median 0.8 of the measured value, and 0.65 to 1.1 for eight in ten. About a quarter of those were measured as diffusivities, which we multiplied by our own heat capacities. For 19 oxide and nitride films the median was 0.8 too, but that range was 0.5 to 1.6, and it predicted the changes between one laboratory's films no better than assuming none. In–Zn and In–Ga–Zn oxides read 0.45 to 0.75, and no oxide of Hf or Zr could be checked. Other temperatures are nearly unchecked, and the cold values can be much lower still, as Si₃N₄'s was at 100 K.", "cautions": ["Some of these results are doubtful; see the notes after them."], "at_300_k_w_per_m_k": 0.926, "along_x_y_and_z_at_300_k_w_per_m_k": [1.04, 0.93, 0.811], "by_temperature_w_per_m_k": {"100 K": 0.476, "150 K": 0.655, "200 K": 0.776, "250 K": 0.862, "300 K": 0.926, "400 K": 1.01, "500 K": 1.07, "600 K": 1.1}, "notes_on_the_results": {"cautions": ["In this cell, some interpolated modes away from Γ are imaginary, and are left out."]}}, "dielectric_response": {"method": "Perturbation theory in r²SCAN+rVV10 by our DFT code, on a shifted 2×2×2 mesh, with the ions' part from the harmonic modes at Γ. One soft mode can dominate that part in a cell.", "known_error": "These weren't themselves checked against measurements. In 356 oxide cells both constants were a median 2% above those of a method in VASP, whose static constant erred by about 25% against measured oxides. That one was 1.6 to 1.8 times too high for five of nine films with much La or Zr, and only 0.4 to 0.6 of the four highest measured constants, those of Nb₂O₅, SrTa₂O₆, LaLuO₃ and a bismuth borate.", "electronic_dielectric_constant": 2.31, "static_dielectric_constant": 5.63, "mean_born_charges_e": {"Ca": 2.34, "O": -1.66, "Si": 3.2}}, "run_times": ["r²SCAN+rVV10 relaxation, perturbation theory with a field and Allen–Feldman sums in our DFT code (100 atoms): 383 s on 16 vCPUs (AMD EPYC)."]}